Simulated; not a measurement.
{"property": "adsorption energy beyond DFT", "adsorbate": "WF6", "adsorbate_name": "tungsten hexafluoride", "adsorbate_formula": "F6W", "surface": "bare monoclinic HfO₂(-111)", "series": ["Adsorption of compounds of W on bare monoclinic HfO₂(-111), changing the ligands", "Adsorption of the compounds MF6 on bare monoclinic HfO₂(-111), changing the central atom M", "Adsorption of WF6 on bare oxides, changing the oxide", "Adsorption of WF6 on bare HfO₂, changing its form and face", "Adsorption of WF6 on monoclinic HfO₂(-111), changing how the surface is ended"], "definition": "The energy of the slab with one adsorbate, less those of the relaxed clean slab and the free adsorbate, so that a negative one means binding. It has no zero-point, thermal or spin–orbit term.", "slab": "The slab was cut from the bulk crystal, with 3 trilayers, of which the lowest is held. Its back is bare and relaxed. Its cell has 72 O and 36 Hf, and one adsorbate on one side, which is 0.76 per nm².", "structures": "A value beyond DFT is from single points on r²SCAN+rVV10's lattice and structures, and not at its own minimum. The structure with the adsorbate is the lowest found in which it stays whole, from poses that learned potentials proposed. Its W is bonded to 1 O of the surface; 2 of its F are each bonded to 1 Hf of the surface.", "methods": {"RPA": "Exact exchange and the RPA's correlation on PBEsol's orbitals, with PAW, cutoffs of 570 eV for the orbitals and 200 eV for the response, and the DFT code's own corrections for that cutoff and for the mesh. It takes the whole slab, without spin, in a cell 22 Å high, with the Γ point, and the free adsorbate in a box. rSE adds renormalised single excitations.", "the functionals": "Plane-wave PAW DFT, with a dipole correction and Gaussian smearing of 0.01 eV, extrapolated to none. r²SCAN+rVV10 relaxed the slabs at a cutoff of 570 eV with the Γ point. rev-vdW-DF2, RPBE-D3, HSE06-D3 and ωB97M-V are self-consistent single points on those structures, at 510 eV (570 for ωB97M-V). D3 is the dftd3 library's, with zero damping for RPBE and Becke–Johnson damping for HSE06. The free adsorbate is in a box, at Γ. The DFT code's cutoffs are the middle of a smooth edge, and its single points have its search for lower electronic states. The slab's runs have no spin, and that with the adsorbate was tested for a magnetic state."}, "known_errors": {"beyond DFT": "This sort of face and adsorbate is unchecked against measurements. Against 13 measured energies of small molecules on bare TiO₂, RPA+rSE erred by 0.23 eV (29%) on average, nearly all by binding too strongly, which missed our marks; RPA erred by 0.06 eV (8%) on average, which met our marks; r²SCAN+rVV10 erred by 0.14 eV (18%) in the same cases. rSE can overshoot in bonds to a metal with an empty d shell. In 76 adsorptions on covalent faces, mostly weak ones (with a median of 0.4 eV), correcting a cluster to CCSD(T) moved RPA+rSE by 0.03 eV (6%) on average, and the RPA alone lay 0.09 eV (17%) from the result. In tests of convergence alone, a finer mesh or a higher response cutoff moved the RPA by 0.01 eV (1%) on average.", "the functionals": "Against 25 measured energies of small molecules on bare MgO, TiO₂ and ZnO, r²SCAN+rVV10 passed our check. It missed them by 0.12 eV on average (20% of their mean), always binding too strongly, and changes between like cases by 0.08 eV (23%). The other methods' errors in the energies were 9% in rev-vdW-DF2, 17% in RPBE-D3, 24% in HSE06-D3 and 19% in ωB97M-V. None of those adsorbates had F or W, so this case counts as unchecked. In 76 adsorptions of molecules on silicon and, less often, its oxide and nitride, mostly weak ones, the mean differences from our values corrected to CCSD(T) were 8% (0.05 eV) for r²SCAN+rVV10, 10% for rev-vdW-DF2, 12% for ωB97M-V, 15% for RPBE-D3 and 17% for HSE06-D3. In 70 random cases, two searches that were at least as thorough as this one differed by over 0.05 eV in five (by up to 1.2 eV, or about 50%), and in a sixth only one of them found a minimum with the molecule whole. So a lower structure is missed in a few per cent or more. In 25 cases, 1.3 to 2 times the area moved the energy by 0.02 eV on average (1%), and 0.19 at most. In 27 cases on nine crystalline faces, a slab half as thick again moved it by 0.01 eV on average (1%) and 0.08 at most, but on rutile TiO₂(110) the thickness moved it by up to 0.3 eV (12%)."}, "notes": ["In r²SCAN+rVV10 the search also met a lower product of a reaction, so the whole adsorbate is at best metastable."], "adsorption_energy_eV": {"RPA+rSE": -2.4, "RPA": -2.49, "r²SCAN+rVV10": -2.7, "rev-vdW-DF2": -2.11, "RPBE-D3": -1.71, "HSE06-D3": -2.67, "ωB97M-V": -2.78}, "agreement": "All the methods agree on the sign.", "parts_of_RPA+rSE_eV": {"without_correlation": -1.95, "RPA_correlation": -0.54, "single_excitations": 0.09}, "structure": {"about": "In Å, from the slab's nearest atom, with z along the outward normal.", "cell_ang": [[11.87, 0.0, 0.0], [-4.945, 11.033, 0.0], [0.0, 0.0, 30.0]], "adsorbate": ["W 0.35 0.56 1.70", "F -0.93 -0.22 2.79", "F 0.20 1.94 2.93", "F 1.01 -1.16 2.00", "F -1.48 1.39 1.12", "F 2.18 0.81 1.91", "F 0.91 2.30 0.59"], "nearest_atoms_of_the_slab": ["O 0.00 0.00 0.00", "Hf 1.37 2.99 -1.36", "Hf -1.89 0.91 -0.95", "O -0.65 2.42 -1.42", "O -2.97 2.77 -0.54", "O 3.38 2.60 -0.69", "O 1.82 1.01 -1.99", "O 0.26 4.77 -1.07", "O 2.69 -0.99 -0.55", "O -2.96 -1.04 -0.57", "Hf 3.89 0.59 -1.20", "O -0.33 -2.51 -1.08", "Hf 0.94 -0.97 -1.66", "Hf -1.75 4.26 -1.25"]}, "run_times": ["the RPA on PBEsol's orbitals, in the DFT code, 2 runs (108 to 115 atoms): 69 to 72 s each on one H200.", "the RPA on PBEsol's orbitals, for the free adsorbate, in the DFT code (7 atoms): 30 s on one H200."]}